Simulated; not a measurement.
{"formula": "Tl2Ni3PdSe6", "space_group": "P-3m1", "property": "Bader charges", "method": {"name": "r²SCAN, with Bader's analysis of the density", "program": "our DFT code", "known_error": "In our tests on over 100 crystals, our DFT code's and VASP's mean charges of an element differed by 0.01 e in the median, and by about 0.3 e at most, in perchlorates, where our DFT code's match a calculation with all the electrons."}, "notes": ["A Bader charge is not an oxidation state: in a salt it's usually smaller, and in an alloy it also counts how the atoms share the space.", "Our own script averages the atoms' charges, and gives any maximum of the density on a bond between two like atoms of a non-metal or metalloid to those atoms.", "The values leave out spin–orbit coupling.", "The remaining notes are on the crystal's structure and ground state.", "The ground state's two gaps alone don't show whether spin–orbit coupling has inverted the bands."], "caution": "The crystal's structure or ground state is in some doubt; see the notes after the results.", "structure": {"cell": {"a": 7.21, "c": 5.921}, "sites": [["Tl", "2d", "1/3", "2/3", 0.3414], ["Ni", "3e", 0.5, 0, 0], ["Pd", "1a", 0, 0, 0], ["Se", "6i", 0.1772, 0.8228, 0.8002]], "relaxed_in": "r²SCAN", "starting_structure": "a calculated one from the Open Quantum Materials Database"}, "values": {"mean_charges_e": {"Tl": 0.51, "Ni": 0.35, "Pd": 0.3, "Se": -0.4}, "mean_basin_volumes_Å3": {"Tl": 28.1, "Ni": 12.2, "Pd": 16.1, "Se": 26.3}}, "ground_state": {"method": "r²SCAN", "program": "our DFT code", "energy_above_hull_meV_per_atom": 18, "magnetic_order": "none"}, "notes_on_the_results": {"notes": ["The remaining notes are on the crystal's structure and ground state.", "Without spin–orbit coupling, a narrow gap in r²SCAN of a compound of Sb, Te, Hg or Tl can be too wide as well as too narrow."]}, "run_times": {"this_property": ["Our DFT code, r²SCAN single point with Bader charges (12 atoms, 175 k-points): 25 s on 4 vCPUs (Intel Xeon)."]}}